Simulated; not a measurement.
{"formula": "KAgBiCl5", "space_group": "C2/c", "property": "electric field gradients and quadrupole couplings", "method": {"name": "r²SCAN+rVV10", "program": "dft", "known_error": "In our tests on 74 crystals, 83 quadrupole couplings of various elements lay typically 10% from the measured ones, and within 25% four times in five, though small ones can be far off."}, "notes": ["The gradients are for atoms at rest. Vzz is the tensor's principal value of largest size. A coupling is the size of eQVzz/h, for the isotope's tabulated quadrupole moment Q (Stone, IAEA, INDC(NDS)-0833, 2021, and for Bi arXiv:2503.19488). A site's number counts its element's sites in the structure's order. The gradients are calculated with harder PAW data than usual, which can change the gradients at elements other than Bi by about a tenth.", "Spin–orbit coupling is left out, which can move the gradients at and beside Bi. In our tests it moved some heavy elements' by next to nothing, and Bi's in Bi₂Se₃ by over half.", "The remaining notes are on the crystal's structure and ground state.", "r²SCAN+rVV10 puts Cu's and Ag's filled d levels too high, so such a compound's gap is typically 1 to 2 eV too narrow, and can close.", "With spin–orbit coupling a gap in r²SCAN+rVV10 is usually too narrow, so it needn't be nearer the real one than the gap without."], "caution": "Some of these results are doubtful; see the notes after them.", "values": {"sites": {"K": {"Vzz_1e21_V_per_m2": -1.91, "asymmetry": 0.54, "isotope": "39K", "quadrupole_coupling_size_MHz": 2.79, "highest_NQR_line_MHz": 1.46}, "Ag": {"Vzz_1e21_V_per_m2": 4.58, "asymmetry": 0.6}, "Bi": {"Vzz_1e21_V_per_m2": 16.6, "asymmetry": 0.57, "Vzz_axis": "at 86° to its shortest bond (to Cl)", "isotope": "209Bi", "quadrupole_coupling_size_MHz": 169, "highest_NQR_line_MHz": 27.4}, "Cl1": {"Vzz_1e21_V_per_m2": 9.81, "asymmetry": 0.92, "isotope": "35Cl", "quadrupole_coupling_size_MHz": 19.4, "highest_NQR_line_MHz": 11.0}, "Cl2": {"Vzz_1e21_V_per_m2": 10.3, "asymmetry": 0.35, "isotope": "35Cl", "quadrupole_coupling_size_MHz": 20.3, "highest_NQR_line_MHz": 10.4}, "Cl3": {"Vzz_1e21_V_per_m2": 9.66, "asymmetry": 0.67, "isotope": "35Cl", "quadrupole_coupling_size_MHz": 19.1, "highest_NQR_line_MHz": 10.2}}}, "structure": {"cell": {"a": 8.41, "b": 12.193, "c": 9.644, "beta": 107.45}, "sites": [["K", "4e", 0, 0.3692, 0.25], ["Ag", "4e", 0, 0.6707, 0.25], ["Bi", "4a", 0, 0, 0], ["Cl", "4e", 0, 0.1047, 0.25], ["Cl", "8f", 0.1339, 0.1916, 0.6177], ["Cl", "8f", 0.1817, 0.4341, 0.9706]], "relaxed_in": "r²SCAN+rVV10", "starting_structure": "a calculated one from the Alexandria database"}, "ground_state": {"method": "r²SCAN+rVV10", "program": "dft", "energy_above_hull_meV_per_atom": 54, "magnetic_order": "none"}, "notes_on_the_results": {"notes": ["By Löwdin's projections, Bi's p orbital along the axis of Vzz holds 0.58 electrons, and the two across it 0.61 each on average. These counts move charge from anions to cations, so they compare only between sites with like neighbours, and to about 0.03 electron. In our tests an imbalance of under 0.2 electron followed the gradient poorly.", "Where the asymmetry is near 1, Vzz's sign and axis say little."]}, "run_times": {"this_property": ["r²SCAN+rVV10 single point with electric field gradients (16 atoms, 100 k-points, 800 eV cutoff): 29 s on 16 vCPUs (Intel Xeon).", "r²SCAN+rVV10 single point (16 atoms, 100 k-points): 21 s on 16 vCPUs (Intel Xeon).", "Together these used 13 vCPU-minutes."]}}